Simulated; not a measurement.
{"formula": "BiCoRhO6", "space_group": "P312", "property": "magnetocrystalline anisotropy and orbital moments", "method": {"name": "r²SCAN with spin–orbit coupling, by second variation with a local stand-in for r²SCAN's exchange–correlation kernel in the spins' response", "program": "dft", "known_error": "On 20 ferromagnetic metals in our tests, given their measured structures and orders, it had the measured easy direction for 15 and the anisotropy constant within a factor of two for 10, but another order can reverse its sign."}, "notes": ["These values belong to the calculated collinear order, which may well not be the real one, and another order would have others.", "The finest k-mesh has 4,096 points, with 67 empty bands and a smearing of 0.1 eV.", "The remaining notes are on the crystal's structure and ground state.", "The magnetic orders were compared without spin–orbit coupling, which is strong on Rh, and can change which is lowest.", "r²SCAN+U can choose the wrong magnetic order, or give one to a crystal that really has none."], "caution": "The crystal's structure or ground state is in some doubt; see the notes after the results.", "structure": {"cell": {"a": 5.031, "c": 4.634}, "sites": [["Bi", "1a", 0, 0, 0], ["Co", "1d", "1/3", "2/3", 0.5], ["Rh", "1f", "2/3", "1/3", 0.5], ["O", "6l", 0.0086, 0.372, 0.2732]], "relaxed_in": "r²SCAN+U (U = 2.3 eV on Co)", "starting_structure": "a calculated one from the Alexandria database"}, "values": {"anisotropy_constant_MJ_per_m3": null}, "ground_state": {"method": "r²SCAN+U", "program": "dft", "energy_above_hull_meV_per_atom": 67, "magnetic_order": "ferromagnetic"}, "notes_on_the_results": {"notes": ["None of the figures below is given as a value, since it is an oxide or a halide that comes out as a metal, which is often false and then spoils the anisotropy.", "Spin–orbit coupling is added to the collinear state by second variation. In r²SCAN the spin moments within atomic spheres are Co 0.19, Rh 0.50, O 0.10 μB. This calculation leaves out the U, so its moments and gap differ from the ground state's. The net spin moment gives μ₀M = 0.17 T.", "The spins come out lying in the plane at right angles to c. Along c they cost 0.171 meV per magnetic atom more, so K = −0.270 MJ/m³, to within about 0.375 from the k-points and their smearing.", "Orbital moments within atomic spheres, in second variation, with the spins along c and then along [1 −1 0], and positive where parallel to the atom's spin: Co 0.015 and 0.012; Rh 0.024 and 0.054; O 0.003 and 0.003 μB.", "The remaining notes are on the crystal's structure and ground state.", "The crystal comes out as a metal with its U, which suits insulators: a U favours moments, and an order of charges or orbitals that would open a gap can be missed."]}, "run_times": {"this_property": ["r²SCAN single point with force-theorem magnetic anisotropy, 2 runs (9 atoms, 8×8×8 k-mesh, spin-polarised): 42 s and 2.0 min (16×16×16 k-mesh for the non-self-consistent bands) on 16 vCPUs (AMD EPYC).", "pymatgen, Ewald sums of magnetic dipoles: 1 s on 4 vCPUs (AMD EPYC).", "Together these used 44 vCPU-minutes."]}}